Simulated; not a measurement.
{"formula": "Sr3Mg2Pd4", "space_group": "C2/m", "property": "electric field gradients and quadrupole couplings", "method": {"name": "r²SCAN", "program": "our DFT code", "known_error": "In our tests on 74 crystals, 83 quadrupole couplings of various elements lay typically 10% from the measured ones, and within 25% four times in five, though small ones can be far off."}, "notes": ["The gradients are for atoms at rest. Vzz is the tensor's principal value of largest size. A coupling is the size of eQVzz/h, for the isotope's tabulated quadrupole moment Q (Stone, IAEA, INDC(NDS)-0833, 2021). A site's number counts its element's sites in the structure's order."], "caution": "Some of these results are doubtful; see the notes after them.", "values": {"sites": {"Sr1": {"Vzz_1e21_V_per_m2": -6.67, "asymmetry": 0.56, "isotope": "87Sr", "quadrupole_coupling_size_MHz": 49.2, "highest_NQR_line_MHz": 7.99}, "Sr2": {"Vzz_1e21_V_per_m2": -4.84, "asymmetry": 0.83, "isotope": "87Sr", "quadrupole_coupling_size_MHz": 35.7, "highest_NQR_line_MHz": 5.61}, "Mg": {"Vzz_1e21_V_per_m2": 2.15, "asymmetry": 0.6, "Vzz_axis": "at 80° to its shortest bond (to Pd)", "isotope": "25Mg", "quadrupole_coupling_size_MHz": 10.4, "highest_NQR_line_MHz": 2.93}, "Pd1": {"Vzz_1e21_V_per_m2": -9.78, "asymmetry": 0.22, "isotope": "105Pd", "quadrupole_coupling_size_MHz": 156, "highest_NQR_line_MHz": 46.4}, "Pd2": {"Vzz_1e21_V_per_m2": 5.79, "asymmetry": 0.22, "isotope": "105Pd", "quadrupole_coupling_size_MHz": 92.4, "highest_NQR_line_MHz": 27.5}}}, "structure": {"cell": {"a": 11.125, "b": 4.459, "c": 9.077, "beta": 99.75}, "sites": [["Sr", "2a", 0, 0, 0], ["Sr", "4i", 0.3769, 0, 0.6171], ["Mg", "4i", 0.321, 0, 0.2106], ["Pd", "4i", 0.0896, 0, 0.6335], ["Pd", "4i", 0.2697, 0, 0.9099]], "relaxed_in": "r²SCAN", "starting_structure": "a calculated one from the Alexandria database"}, "ground_state": {"method": "r²SCAN", "program": "our DFT code", "energy_above_hull_meV_per_atom": 25, "magnetic_order": "none"}, "notes_on_the_results": {"notes": ["The gradient at Pd1 and Pd2 is what is left of large parts that cancel. In our repeats of gradients over 0.3 × 10²¹ V/m² that passed our other checks, our DFT code's and VASP's sizes differed by over a quarter at 3 of 36 sites of Pd and 12 of 55 of Pt.", "At Sr1, Sr2, Pd1 and Pd2, a coarser mesh of k-points may change the gradient by up to a quarter, or by 0.04 × 10²¹ V/m² where it is small.", "Where the asymmetry is near 1, Vzz's sign and axis say little."]}, "run_times": {"this_property": ["Our DFT code, r²SCAN single point with electric field gradients, 2 runs (9 atoms): 18 s (800 k-points) and 37 s (1,920 k-points) on 16 vCPUs (AMD EPYC)."]}}